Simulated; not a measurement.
{"formula": "LaY3Te6", "space_group": "P2_1/m", "property": "effective masses", "method": {"name": "r²SCAN+rVV10 without spin–orbit coupling or phonons, as the bare bands' conductivity masses, averaged over each edge's carriers at 300 K", "program": "The DFT code and BoltzTraP2 26.3.1", "known_error": "In our tests against HSE06 with spin–orbit coupling, r²SCAN's mean masses were 8% off for the electrons of 12 semiconductors and 13% off for the holes of nine, which were mostly too light."}, "notes": ["A carrier's mass is the harmonic mean over directions.", "The distance to the next band is the least at one k-point, among the states within 0.1 eV of the edge.", "Spin–orbit coupling on its heavy atoms can change the masses markedly.", "Coordinates of k are in the reciprocal axes of the conventional cell.", "The remaining notes are on the crystal's structure and ground state.", "Without spin–orbit coupling, a narrow gap in r²SCAN+rVV10 of a compound of Sb, Te, Hg or Tl can be too wide as well as too narrow.", "With spin–orbit coupling a gap in r²SCAN+rVV10 is usually too narrow, so it needn't be nearer the real one than the gap without."], "caution": "Some of these results are doubtful; see the notes after them.", "values": {"electron_mass_mₑ": 0.78, "electron_masses_by_direction_mₑ": {"along b": 0.41, "at 5° from the normal to the ab plane": 1.1, "at 5° from a": 2.2}, "electron_density_of_states_mass_mₑ": 1.2, "effective_density_of_conduction_states_at_300_K_per_cm3": 3.2e+19, "conduction_bottom_at": "Γ", "distance_to_the_next_conduction_band_eV": 0.27, "hole_mass_mₑ": 0.46, "hole_masses_by_direction_mₑ": {"at 6° from [10−1]": 0.22, "along b": 0.93, "at 8° from [101]": 1.0}, "hole_density_of_states_mass_mₑ": 0.61, "effective_density_of_valence_states_at_300_K_per_cm3": 1.2e+19, "valence_top_at": "Γ", "distance_to_the_next_valence_band_eV": 0.34}, "structure": {"cell": {"a": 12.495, "b": 4.403, "c": 12.825, "beta": 109.35}, "sites": [["La", "2e", 0.0486, 0.25, 0.1974], ["Y", "2e", 0.1563, 0.25, 0.5839], ["Y", "2e", 0.4388, 0.25, 0.3354], ["Y", "2e", 0.6811, 0.25, 0.0004], ["Te", "2e", 0.1184, 0.25, 0.9669], ["Te", "2e", 0.39, 0.25, 0.5579], ["Te", "2e", 0.4839, 0.25, 0.1171], ["Te", "2e", 0.7375, 0.25, 0.7741], ["Te", "2e", 0.8031, 0.25, 0.2496], ["Te", "2e", 0.9151, 0.25, 0.5945]], "relaxed_in": "r²SCAN+rVV10", "starting_structure": "a calculated one from the Alexandria database"}, "ground_state": {"method": "r²SCAN+rVV10", "program": "dft", "energy_above_hull_meV_per_atom": 9, "magnetic_order": "none"}, "notes_on_the_results": {"notes": ["With spin–orbit coupling the conduction bottom is at a point near k = (0.17, 0, −0.08), so the electrons' masses may differ from these.", "The remaining notes are on the crystal's structure and ground state.", "The ground state's band edges weren't searched for again with spin–orbit coupling, so its gap with that may be too wide."]}, "run_times": {"this_property": ["r²SCAN+rVV10 single point with band energies, 7 runs (20 atoms, 40 k-points): from 10 s (bands at 1 k-point) to 81 s (bands at 320 k-points) on 16 vCPUs (AMD EPYC), summing to 5.7 min.", "BoltzTraP2, band interpolation and Boltzmann transport (20 atoms, 5 bands, 618 irreducible k-points): 9 s on 4 vCPUs (Intel Xeon).", "Together these used 91 vCPU-minutes."]}}